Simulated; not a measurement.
{"series": "Wet etching by HF, with 3 further water molecules: Si–N(SiH₃)₂, with NH₂ or OH on the centre", "what_changes": "the number of OH groups on the centre", "about": "These values are gathered from the members' own records, and the series may have further members that aren't given here. A pair of members is compared in the methods that have both. The methods disagree on it if two put it in opposite orders, each by more than any stated margin, and it's otherwise too close to tell if one is within that margin. Signs are counted likewise. A percentage is null where the mean size is within the margin. Agreement between methods doesn't show that they're right.", "quantities": [{"quantity": "the free-energy barrier at 25 °C, in kJ/mol, as the largest rise from the separate reactants, their complex or an intermediate", "methods_and_checks": ["Each cluster is a free molecule, whose name gives the bond that breaks after a dash, or as atoms 1 and 2 of its SMILES, and one step's rate isn't a film's etch rate. The functionals' values are def2-TZVPD single points by PySCF 2.15.1, in SMD water unless another continuum is named, on B3LYP-D4's structures, which a learned potential proposed, and with B3LYP-D4's vibrations. Any CCSD(T) is Psi4 1.11's DLPNO, with MP2's correction to the basis limit and ωB97M-V's solvation. The separate reactants are the cluster alone, and the etchant with its waters, each at 1 mol/L but for water, which is pure. Every method's barrier is along the path whose top is the lowest found by ωB97M-V, though it may start from a minimum beside that path, and every method's highest free energy is on that same path, which needn't be the lowest by the other methods. These calculations missed their check against measurements. ωB97M-V's barriers are 13 kJ/mol (17%) off on average for molecules in water, and order 49 of 53 clearly different pairs rightly, but its differences are about as far off as the measured ones are large. Against films' etch rates it's 27 kJ/mol (30%) off for Si, Ge and their compounds, and 44 (54%) too low for metals' oxides. It orders only 24 of 35 clear pairs of films rightly, and wrongly makes nitride faster than silica in dilute HF, and Ge slower than Si in H₂O₂."]}, {"quantity": "the path's highest free energy above the separate reactants at 25 °C, in kJ/mol", "methods_and_checks": ["Each cluster is a free molecule, whose name gives the bond that breaks after a dash, or as atoms 1 and 2 of its SMILES, and one step's rate isn't a film's etch rate. The functionals' values are def2-TZVPD single points by PySCF 2.15.1, in SMD water unless another continuum is named, on B3LYP-D4's structures, which a learned potential proposed, and with B3LYP-D4's vibrations. Any CCSD(T) is Psi4 1.11's DLPNO, with MP2's correction to the basis limit and ωB97M-V's solvation. The separate reactants are the cluster alone, and the etchant with its waters, each at 1 mol/L but for water, which is pure. Every method's barrier is along the path whose top is the lowest found by ωB97M-V, though it may start from a minimum beside that path, and every method's highest free energy is on that same path, which needn't be the lowest by the other methods. These calculations missed their check against measurements. ωB97M-V's barriers are 13 kJ/mol (17%) off on average for molecules in water, and order 49 of 53 clearly different pairs rightly, but its differences are about as far off as the measured ones are large. Against films' etch rates it's 27 kJ/mol (30%) off for Si, Ge and their compounds, and 44 (54%) too low for metals' oxides. It orders only 24 of 35 clear pairs of films rightly, and wrongly makes nitride faster than silica in dilute HF, and Ge slower than Si in H₂O₂."], "members": [{"member": "Si(NH₂)₃–N(SiH₃)₂", "ωB97M-V": 23.9, "PBE0-D3(BJ)": 22.8, "r²SCAN-D4": 10.9, "LC-ωPBE-D3(BJ)": 21.0, "CCSD(T)": 32.4, "ωB97M-V in C-PCM": 32.0}, {"member": "Si(NH₂)₂(OH)–N(SiH₃)₂", "ωB97M-V": 18.9, "PBE0-D3(BJ)": 19.1, "r²SCAN-D4": 9.7, "LC-ωPBE-D3(BJ)": 18.2, "ωB97M-V in C-PCM": 25.9}, {"member": "Si(NH₂)(OH)₂–N(SiH₃)₂", "ωB97M-V": 43.8, "PBE0-D3(BJ)": 39.5, "r²SCAN-D4": 25.7, "LC-ωPBE-D3(BJ)": 42.3, "ωB97M-V in C-PCM": 44.2}, {"member": "Si(OH)₃–N(SiH₃)₂", "ωB97M-V": 61.9, "PBE0-D3(BJ)": 63.1, "r²SCAN-D4": 55.0, "LC-ωPBE-D3(BJ)": 62.5, "CCSD(T)": 74.9, "ωB97M-V in C-PCM": 76.0}], "agreement": {"margin": 4.0, "all methods": {"on_each_member's_sign": {"agree": 4, "disagree": 0}, "on_each_pair's_order": {"agree": 5, "disagree": 0, "too_close_to_tell": 1}}, "PBE0-D3(BJ) against ωB97M-V": {"on_each_member's_sign": {"agree": 4, "disagree": 0}, "on_each_pair's_order": {"agree": 5, "disagree": 0, "too_close_to_tell": 1}, "mean_difference": -1.0, "mean_absolute_difference_as_percent_of_the_mean_size": 4.6, "mean_absolute_difference_in_changes_between_members_as_percent_of_their_mean_size": 12.0}, "r²SCAN-D4 against ωB97M-V": {"on_each_member's_sign": {"agree": 4, "disagree": 0}, "on_each_pair's_order": {"agree": 5, "disagree": 0, "too_close_to_tell": 1}, "mean_difference": -11.8, "mean_absolute_difference_as_percent_of_the_mean_size": 31.8, "mean_absolute_difference_in_changes_between_members_as_percent_of_their_mean_size": 25.1}, "LC-ωPBE-D3(BJ) against ωB97M-V": {"on_each_member's_sign": {"agree": 4, "disagree": 0}, "on_each_pair's_order": {"agree": 5, "disagree": 0, "too_close_to_tell": 1}, "mean_difference": -1.12, "mean_absolute_difference_as_percent_of_the_mean_size": 3.8, "mean_absolute_difference_in_changes_between_members_as_percent_of_their_mean_size": 7.6}, "ωB97M-V in C-PCM against ωB97M-V": {"on_each_member's_sign": {"agree": 4, "disagree": 0}, "on_each_pair's_order": {"agree": 6, "disagree": 0}, "mean_difference": 7.4, "mean_absolute_difference_as_percent_of_the_mean_size": 19.9, "mean_absolute_difference_in_changes_between_members_as_percent_of_their_mean_size": 28.3}, "CCSD(T) against ωB97M-V": {"on_each_member's_sign": {"agree": 2, "disagree": 0}, "on_each_pair's_order": {"agree": 1, "disagree": 0}, "mean_difference": 10.8, "mean_absolute_difference_as_percent_of_the_mean_size": 25.1, "mean_absolute_difference_in_changes_between_members_as_percent_of_their_mean_size": 11.8}}}, {"quantity": "the free energy of the whole reaction with the neutral reagent, between separate molecules with no explicit water at 25 °C, in kJ/mol", "methods_and_checks": ["Each cluster is a free molecule, whose name gives the bond that breaks after a dash, or as atoms 1 and 2 of its SMILES, and one step's rate isn't a film's etch rate. The functionals' values are def2-TZVPD single points by PySCF 2.15.1, in SMD water unless another continuum is named, on B3LYP-D4's structures, which a learned potential proposed, and with B3LYP-D4's vibrations. Any CCSD(T) is Psi4 1.11's DLPNO, with MP2's correction to the basis limit and ωB97M-V's solvation. The separate reactants are the cluster alone, and the etchant with its waters, each at 1 mol/L but for water, which is pure.", "Against eight measured equilibria, ωB97M-V's net reactions are 28 kJ/mol (109%) too favourable for the four in which HF replaces a borate's OH, and 6 (47%) off on average for the rest.", "Against the NBS tables (Wagman et al., J. Phys. Chem. Ref. Data 11, Suppl. 2, 1982), ωB97M-V in SMD hydrates a lone HF 14 kJ/mol (43%) too weakly, and a water 4 kJ/mol (16%) too strongly, which by itself makes the side with HF too high."], "members": [{"member": "Si(NH₂)₃–N(SiH₃)₂", "ωB97M-V": -86.0, "PBE0-D3(BJ)": -80.4, "r²SCAN-D4": -90.2, "LC-ωPBE-D3(BJ)": -79.3, "CCSD(T)": -84.6, "ωB97M-V in C-PCM": -86.5}, {"member": "Si(NH₂)₂(OH)–N(SiH₃)₂", "ωB97M-V": -82.5, "PBE0-D3(BJ)": -77.9, "r²SCAN-D4": -87.3, "LC-ωPBE-D3(BJ)": -76.1, "CCSD(T)": -81.9, "ωB97M-V in C-PCM": -81.8}, {"member": "Si(NH₂)(OH)₂–N(SiH₃)₂", "ωB97M-V": -78.3, "PBE0-D3(BJ)": -74.3, "r²SCAN-D4": -83.7, "LC-ωPBE-D3(BJ)": -72.1, "CCSD(T)": -78.2, "ωB97M-V in C-PCM": -78.0}, {"member": "Si(OH)₃–N(SiH₃)₂", "ωB97M-V": -73.8, "PBE0-D3(BJ)": -70.1, "r²SCAN-D4": -79.3, "LC-ωPBE-D3(BJ)": -67.3, "CCSD(T)": -74.5, "ωB97M-V in C-PCM": -73.9}], "agreement": {"margin": 4.0, "all methods": {"on_each_member's_sign": {"agree": 4, "disagree": 0}, "on_each_pair's_order": {"agree": 3, "disagree": 0, "too_close_to_tell": 3}}, "PBE0-D3(BJ) against ωB97M-V": {"on_each_member's_sign": {"agree": 4, "disagree": 0}, "on_each_pair's_order": {"agree": 4, "disagree": 0, "too_close_to_tell": 2}, "mean_difference": 4.47, "mean_absolute_difference_as_percent_of_the_mean_size": 5.6, "mean_absolute_difference_in_changes_between_members_as_percent_of_their_mean_size": 15.4}, "r²SCAN-D4 against ωB97M-V": {"on_each_member's_sign": {"agree": 4, "disagree": 0}, "on_each_pair's_order": {"agree": 4, "disagree": 0, "too_close_to_tell": 2}, "mean_difference": -4.98, "mean_absolute_difference_as_percent_of_the_mean_size": 6.2, "mean_absolute_difference_in_changes_between_members_as_percent_of_their_mean_size": 11.0}, "LC-ωPBE-D3(BJ) against ωB97M-V": {"on_each_member's_sign": {"agree": 4, "disagree": 0}, "on_each_pair's_order": {"agree": 4, "disagree": 0, "too_close_to_tell": 2}, "mean_difference": 6.45, "mean_absolute_difference_as_percent_of_the_mean_size": 8.0, "mean_absolute_difference_in_changes_between_members_as_percent_of_their_mean_size": 3.9}, "CCSD(T) against ωB97M-V": {"on_each_member's_sign": {"agree": 4, "disagree": 0}, "on_each_pair's_order": {"agree": 3, "disagree": 0, "too_close_to_tell": 3}, "mean_difference": 0.35, "mean_absolute_difference_as_percent_of_the_mean_size": 0.9, "mean_absolute_difference_in_changes_between_members_as_percent_of_their_mean_size": 16.7}, "ωB97M-V in C-PCM against ωB97M-V": {"on_each_member's_sign": {"agree": 4, "disagree": 0}, "on_each_pair's_order": {"agree": 4, "disagree": 0, "too_close_to_tell": 2}, "mean_difference": 0.1, "mean_absolute_difference_as_percent_of_the_mean_size": 0.5, "mean_absolute_difference_in_changes_between_members_as_percent_of_their_mean_size": 9.8}}}]}